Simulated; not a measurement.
{"formula": "Rb2NaCrF6", "space_group": "Fm-3m", "property": "magnetic ground state among collinear orders", "method": {"name": "r²SCAN+U (U = 1 eV on Cr)", "program": "dft", "known_error": "On oxides and halides with a U in our tests, it told rightly whether a magnet has a net moment or is an antiferromagnet in 158 of 184, missed measured ordered moments by 0.3 μB on average, and gave an order to 10 of 11 that really have none. Its competing phases and elements may have used one too. Put on one zero, their energies agreed within 0.13 meV per atom in nine of ten, but about one magnetic run in fifty ended in another state."}, "notes": ["The moments are spins alone, and a site's is that within a sphere whose radius is about 0.4 of its atom's shortest bond.", "In our tests on five chlorides and bromides, the gap in r²SCAN with a U was up to 1.5 eV too narrow. We have tested no fluoride, whose gap may be several eV too narrow."], "caution": "Some of these results are doubtful; see the notes after them.", "values": {"magnetic_order": "ferromagnetic", "kind_of_order_is_decided_in_this_method": false, "net_moment_μB_per_formula_unit": 3.0, "magnetisation_T": 0.24, "site_moments_μB": {"Cr": 2.41}, "list_of_orders": [{"order": "spins opposed in 2/3 of the Cr–Cr pairs at 5.94 Å", "energy_meV_per_magnetic_atom": -0.2}, {"order": "spins opposed in half of the Cr–Cr pairs at 5.94 Å", "energy_meV_per_magnetic_atom": -0.1}, {"order": "parallel spins", "energy_meV_per_magnetic_atom": 0}, {"order": "no moments", "energy_meV_per_magnetic_atom": 3869}]}, "structure": {"cell": {"a": 8.398}, "sites": [["Rb", "8c", 0.25, 0.25, 0.25], ["Na", "4a", 0, 0, 0], ["Cr", "4b", 0.5, 0.5, 0.5], ["F", "24e", 0.2712, 0, 0]], "relaxed_in": "r²SCAN+U (U = 1 eV on Cr)", "starting_structure": "a measured one from the Crystallography Open Database"}, "ground_state": {"method": "r²SCAN+U", "program": "dft", "energy_above_hull_meV_per_atom": 0}, "notes_on_the_results": {"notes": ["By their coarse meshes of k-points, the list's energies can be several meV off.", "The lowest orders that were compared lie within 1 meV per magnetic atom of each other, so in this method the crystal would order only below about 10 K, if at all, unless other pairs of spins couple more strongly.", "The magnetic order is undecided, since the lowest states are too close to rank with confidence. One of them has opposed spins and no net moment, and the values are for another.", "No state is clearly lower than this one, of those found from four collinear starts. The list's distances and energies, per Cr, are from rougher runs with fewer k-points, on the structure relaxed from parallel spins. With the full k-points, and relaxed only where that promised a gain, the best other state lies 0.2 meV per Cr lower. That is so slight that parallel spins are shown by convention. The gap depends on the order: in r²SCAN+U and on the same k-points, another state, with opposed spins and no net moment, has a gap that is 0.07 eV wider. In the rougher runs, an opposed order at −0.1 meV per Cr has a gap in r²SCAN+U that is 0.14 eV wider than parallel spins'. In the list, the state at +3869 is a metal."]}}